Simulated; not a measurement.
{"formula": "UMoO5", "space_group": "Pcca", "property": "magnetic ground state among collinear orders", "method": {"name": "r²SCAN+U (U = 1 eV on uranium and 2.7 eV on Mo)", "program": "dft", "known_error": "On oxides and halides of Ce and uranium we have tested it on only two measured magnets, which are too few to give its error."}, "notes": ["The moments are spins alone, and a site's is that within a sphere whose radius is about 0.4 of its atom's shortest bond. That holds only a third to three quarters of a 4d or 5d ion's spin.", "A label such as O1 counts that element's sites, in the structure's order.", "The values with spin–orbit coupling rest on a further run, with no atom moved and the spins started along c. All the others leave it out.", "The moments on uranium are the spins alone, without the orbital moment, which opposes the spin and is usually as large or larger. The real moments on uranium, and their order, may be quite different, or they may vanish.", "The gap in r²SCAN+U may be too narrow, but a U on Mo or W can also open a gap in a crystal that is really a metal."], "caution": "Some of these results are doubtful; see the notes after them.", "values": {"magnetic_order": "antiferromagnetic", "kind_of_order_is_decided_in_this_method": true, "net_moment_μB_per_formula_unit": 0.0, "site_moments_μB": {"U": [0.9, -0.9], "Mo": [0.4, -0.4], "O1": [0.07, -0.07]}, "with_spin_orbit": {"sizes_of_spin_moments_μB": {"U": 0.82, "Mo": 0.4}}, "without_it_on_the_same_k_points": {"sizes_of_spin_moments_μB": {"U": 0.9, "Mo": 0.4}}, "list_of_orders": [{"order": "spins opposed in none of the Mo–U pairs at 3.50 Å, none of the U–U pairs at 3.73 Å, none of the Mo–Mo pairs at 3.80 Å, none of the Mo–U pairs at 3.97 Å, all of the U–U pairs at 4.14 Å and none of the Mo–Mo pairs at 6.49 Å", "energy_meV_per_magnetic_atom": -3.9}, {"order": "the ground state's order (spins opposed in half of the Mo–U pairs at 3.50 Å, all of the U–U pairs at 3.73 Å, all of the Mo–Mo pairs at 3.80 Å, half of the Mo–U pairs at 3.97 Å, all of the U–U pairs at 4.14 Å and none of the Mo–Mo pairs at 6.49 Å)", "energy_meV_per_magnetic_atom": -3.6}, {"order": "spins opposed in half of the Mo–U pairs at 3.50 Å, all of the U–U pairs at 3.73 Å, all of the Mo–Mo pairs at 3.80 Å, half of the Mo–U pairs at 3.97 Å, all of the U–U pairs at 4.14 Å and all of the Mo–Mo pairs at 6.49 Å", "energy_meV_per_magnetic_atom": -3.0}, {"order": "parallel spins", "energy_meV_per_magnetic_atom": 0}, {"order": "Mo opposed to U (spins opposed in all of the Mo–U pairs at 3.50 Å, none of the U–U pairs at 3.73 Å, none of the Mo–Mo pairs at 3.80 Å, all of the Mo–U pairs at 3.97 Å, none of the U–U pairs at 4.14 Å and none of the Mo–Mo pairs at 6.49 Å)", "energy_meV_per_magnetic_atom": 18.0}]}, "structure": {"cell": {"a": 7.376, "b": 4.138, "c": 12.831}, "sites": [["U", "4d", 0.25, 0, 0.0216], ["Mo", "4c", 0, 0.1086, 0.25], ["O", "4c", 0, 0.518, 0.25], ["O", "4d", 0.25, 0, 0.2089], ["O", "4e", 0.25, 0.5, 0.0246], ["O", "8f", 0.0418, 0.011, 0.4005]], "relaxed_in": "r²SCAN+U (U = 1 eV on uranium and 2.7 eV on Mo)", "starting_structure": "a measured one from the Crystallography Open Database"}, "ground_state": {"method": "r²SCAN+U", "program": "dft", "energy_above_hull_meV_per_atom": 0}, "notes_on_the_results": {"notes": ["By their coarse meshes of k-points, the list's energies can be several meV off.", "Spins are opposed in half of the Mo–U pairs at 3.49 Å and in all of the U–U pairs at 3.73 Å. The spins form (210) layers 1.4 Å apart, two up and two down. The pairs that O bridges at over 140° are Mo–O–Mo at 3.80 Å (149°), all opposed; Mo–O–U at 3.97 Å (143°), half opposed; and U–O–U at 4.14 Å (178°), all opposed.", "This is the lowest state found from 43 collinear starts. The list's distances and energies, per U or Mo atom, are from rougher runs with fewer k-points, on the structure relaxed from parallel spins. With the two compared states relaxed and with the full k-points, this state lies 5.8 meV per U or Mo atom below parallel spins. The order that is lowest in the list has no final run to set against this one, so the pattern of the opposed spins is in doubt. In rougher runs, whose k-points may differ, another magnetic order has nearly the lowest one's energy, and a gap in r²SCAN+U that is about 0.5 eV narrower. The list leaves out further states, from −2.4 up.", "The electrons with a U may settle in several states, and this is the lowest that a search found in this cell.", "The ground state's band edges weren't searched for again with spin–orbit coupling, so its gap with that may be too wide."]}}